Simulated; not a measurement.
{"formula": "Na2SnGeBr6", "space_group": "R3", "property": "electric field gradients and quadrupole couplings", "method": {"name": "r²SCAN+rVV10", "program": "dft", "known_error": "In our tests on 74 crystals, 83 quadrupole couplings of various elements lay typically 10% from the measured ones, and within 25% four times in five, though small ones can be far off."}, "notes": ["The gradients are for atoms at rest. Vzz is the tensor's principal value of largest size. A coupling is the size of eQVzz/h, for the isotope's tabulated quadrupole moment Q (Stone, IAEA, INDC(NDS)-0833, 2021). A site's number counts its element's sites in the structure's order.", "Spin–orbit coupling is left out, which can move the gradients at and beside Sn. In our tests it moved some heavy elements' by next to nothing, and Bi's in Bi₂Se₃ by over half.", "The remaining notes are on the crystal's structure and ground state.", "The gap of a halide in r²SCAN+rVV10 is typically 25 to 35% too narrow, by our tests.", "With spin–orbit coupling a gap in r²SCAN+rVV10 is usually too narrow, so it needn't be nearer the real one than the gap without."], "structure": {"cell": {"a": 7.408, "c": 20.181}, "sites": [["Na", "3a", 0, 0, 0], ["Na", "3a", 0, 0, 0.4902], ["Sn", "3a", 0, 0, 0.1803], ["Ge", "3a", 0, 0, 0.6704], ["Br", "9b", -0.0019, 0.2995, 0.0977], ["Br", "9b", 0.0263, 0.7265, 0.5972]], "relaxed_in": "r²SCAN+rVV10", "starting_structure": "a calculated one from the Alexandria database"}, "values": {"sites": {"Na1": {"Vzz_1e21_V_per_m2": 0.142, "asymmetry": 0.0, "isotope": "23Na", "quadrupole_coupling_size_MHz": 0.357, "highest_NQR_line_MHz": 0.179}, "Na2": {"Vzz_1e21_V_per_m2": 0.29, "asymmetry": 0.0, "isotope": "23Na", "quadrupole_coupling_size_MHz": 0.72, "highest_NQR_line_MHz": 0.36}, "Sn": {"Vzz_1e21_V_per_m2": -7.07, "asymmetry": 0.0}, "Ge": {"Vzz_1e21_V_per_m2": -3.84, "asymmetry": 0.0, "isotope": "73Ge", "quadrupole_coupling_size_MHz": 18.2, "highest_NQR_line_MHz": 3.03}, "Br1": {"Vzz_1e21_V_per_m2": 21.3, "asymmetry": 0.33, "Vzz_axis": "towards a neighbouring Sn", "isotope": "79Br", "quadrupole_coupling_size_MHz": 159, "highest_NQR_line_MHz": 81.0}, "Br2": {"Vzz_1e21_V_per_m2": 25.3, "asymmetry": 0.28, "Vzz_axis": "towards a neighbouring Ge", "isotope": "79Br", "quadrupole_coupling_size_MHz": 189, "highest_NQR_line_MHz": 95.5}}}, "ground_state": {"method": "r²SCAN+rVV10", "program": "dft", "energy_above_hull_meV_per_atom": 30, "magnetic_order": "none"}, "notes_on_the_results": {"notes": ["By Löwdin's projections, Br1's p orbital along the axis of Vzz holds 1.67 electrons, and the two across it 1.91 each on average; Br2's p orbital along the axis of Vzz holds 1.62 electrons, and the two across it 1.91 each on average. These counts move charge from anions to cations, so they compare only between sites with like neighbours, and to about 0.03 electron. In our tests such counts followed large changes of a gradient, but not always those of about 10%."]}, "run_times": {"this_property": ["r²SCAN+rVV10 single point with electric field gradients (10 atoms, 5×5×5 k-mesh): 57 s on 4 vCPUs (Intel Xeon).", "r²SCAN+rVV10 single point (10 atoms, 5×5×5 k-mesh): 63 s on 4 vCPUs (Intel Xeon).", "Together these used 8.0 vCPU-minutes."]}}